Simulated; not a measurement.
{"step": "SiClN(C(CH3)(NCH3))(CH3)* → Me-amd* + SiCl*", "abbreviations": {"Me-amd": "N,N'-dimethylacetamidinate, C4H9N2"}, "face": "MnP-type RhSi(011)", "about": "Part of a network of reactions for the thermal atomic layer deposition of RhSi on itself. The slab was cut from the crystal at rev-vdW-DF2's lattice (a = 5.570, b = 3.107, c = 6.393 Å), and is 7.0 Å thick, with its lowest 50% of atoms held and Si outermost. In rev-vdW-DF2 it had the lowest surface energy of 38 endings of 9 low-index faces that aren't polar, each in its smallest cell, at chemical potentials midway between those of the film's equilibria with its two neighbouring solids. In rev-vdW-DF2's tests of this slab with Cl, CO and an adatom, a finer k-mesh than the energies' moved an energy of adsorption by up to 0.02 eV (1.2%), and more held layers by 0.05 eV (3.8%), where the percentages are of those energies' mean size. The film is taken to be this form of the crystal, though it may grow in another, or be amorphous.", "method": "Plane-wave PAW DFT in our DFT code. rev-vdW-DF2 made the structures and vibrations, from starts that learned potentials proposed, and r²SCAN+rVV10, optB88-vdW and RPBE are single points on those structures. optB88-vdW is close kin to rev-vdW-DF2, so their agreement shows little, and RPBE has no dispersion, so it binds large fragments too weakly. A star marks what is adsorbed. Each fragment is alone in its cell on a clean face, where a film that grows is crowded and rough. Energies are electronic, with no zero-point energy unless they say so. The slab is Rh48Si48, with its lowest 48 atoms held, in a cell of 1.58 nm² by 25 Å, with a dipole correction. Its k-mesh is 2×2 shifted for structures and 2×2 shifted for energies, which are extrapolated from a Gaussian smearing of 0.2 eV. Each energy had a search for lower electronic states. rev-vdW-DF2's also tested for a magnet, and the other methods have spin only where it found one. Wavenumbers are with the slab held still, so by the reduced mass the stretch of a bond to one of its atoms is too low, by up to about half where that atom is much the lighter. Reactants and products are each at their lowest found, and apart, from runs that aren't among those timed here. Atoms count as bonded within 1.22 times the sum of their covalent radii plus 0.1 Å, and hollows of different stacking aren't told apart.", "search": "The learned potential PET-MAD began 18 scans and 40 guesses with the bonds half made, and refined the lowest, which it also tried at 24 other places. Another learned potential climbed from 32 copies of the lowest tops. DFT tried 3 of the lowest paths, and a lower one may exist. Moves between sites and conformers are taken to be faster than the step. One calculator jumped between all these structures, which is the likely cause of any warning on its trajectory's energy.", "known_errors": ["Against 15 barriers of small molecules on Ru, Rh, Ir and NiAl, derived from measurements (three are those of functionals that match molecular beams, one of them RPBE), the mean absolute error was 0.41 eV (46% of the mean size) in rev-vdW-DF2, 0.50 (55%) in r²SCAN+rVV10, 0.35 (39%) in optB88-vdW and 0.16 (18%) in RPBE. On average rev-vdW-DF2 put the 7 from the gas 0.56 eV (77%) too low, the 5 splittings on the surface 0.29 eV (31%) too low and the 3 recombinations 0.28 eV (22%) too high. In rev-vdW-DF2, 29 differences between them of over 0.2 eV (0.87 on average) were 58% off, and 86% had the right sign. So rev-vdW-DF2 missed our pass mark (0.2 eV and 25%, with differences under 50% off and 85% right in sign). RPBE met it. Trends between faces are barely tested. No measured case had a halogen, a precursor or a large ligand, or was on Mo or a silicide.", "A random 162 steps were searched again on PET-MAD alone, about three times as hard and from another seed. In rev-vdW-DF2 its top was over 0.1 eV lower (about 14% of a typical barrier) in 24, and that much higher in 11. Only 10 of the lower ones were converged saddles that lead to the products, and those were at most 0.5 eV lower.", "As a test of the program alone, VASP made r²SCAN+rVV10 single points on the same structures for 1099 steps of smaller fragments without spin. Its barriers differed from our DFT code's by a mean 0.004 eV (0.6% of their mean size), and by at most 0.03."], "outcome": "The top is a saddle that was converged on DFT's forces, with a negative curvature along its mode. DFT relaxations from its two sides gave the structures before and after it. Those could stop at 0.05 eV/Å, so either may be a shelf and no true minimum.", "top_above_the_reactants_eV": {"rev-vdW-DF2": 0.68, "r²SCAN+rVV10": 0.8, "optB88-vdW": 0.7, "RPBE": 0.73, "range": "0.12 eV, 16% of their mean size (0.12 eV without RPBE)"}, "reaction_energy_eV": {"rev-vdW-DF2": 0.44, "r²SCAN+rVV10": 0.53, "optB88-vdW": 0.44, "RPBE": 0.09, "range": "0.44 eV, 117% of their mean size (0.09 eV without RPBE)", "signs": "agree"}, "rates": {"about": "By transition-state theory, at kT/h over the highest in free energy of the top and the two sides, with no tunnelling, diffusion or count of equivalent paths. Where two fragments meet, a constant is per site, and is to be multiplied by both coverages. The adsorbate's atoms vibrate harmonically on a rigid slab, with imaginary modes and those under 50 cm⁻¹ raised to that, which understates the entropy of what is loosely bound.", "°C": [200, 300, 400], "forward": {"rev-vdW-DF2_zero_point_change_to_the_top_eV": -0.05, "rev-vdW-DF2_prefactor_over_the_top_at_300_°C_per_s": "9.6e+12", "log10_rate_constant_per_s": {"rev-vdW-DF2": [6.3, 7.5, 8.3], "r²SCAN+rVV10": [4.9, 6.4, 7.4], "optB88-vdW": [6.0, 7.2, 8.1], "RPBE": [5.7, 7.0, 7.9], "range": [1.4, 1.1, 0.9], "range_without_RPBE": [1.4, 1.1, 0.9]}}, "backward": {"rev-vdW-DF2_zero_point_change_to_the_top_eV": -0.02, "rev-vdW-DF2_prefactor_over_the_top_at_300_°C_per_s": "3.3e+12", "log10_rate_constant_per_s": {"rev-vdW-DF2": [10.2, 10.6, 10.9], "r²SCAN+rVV10": [9.8, 10.3, 10.7], "optB88-vdW": [9.9, 10.4, 10.7], "RPBE": [5.9, 7.1, 7.9], "range": [4.3, 3.5, 3.0], "range_without_RPBE": [0.4, 0.3, 0.2]}}}, "in_rev-vdW-DF2": {"apart": {"SiClN(C(CH3)(NCH3))(CH3)*": "N to 1 Si; Si to 2 Rh", "Me-amd*": "N to 1 Si (×2)", "SiCl*": "Si to 3 Rh and 2 Si"}, "along_the_path": {"before": {"eV_against_the_top_on_the_structures_mesh": -0.17, "parting_N11–Si16_Å": 1.93, "bonded": "N to 1 Si; Si to 2 Rh and 2 Si"}, "top": {"eV_against_the_top_on_the_structures_mesh": 0.0, "parting_N11–Si16_Å": 2.58, "bonded": "N to 1 Si; N to 1 Rh; Si to 3 Rh and 2 Si"}, "after": {"eV_against_the_top_on_the_structures_mesh": -0.55, "parting_N11–Si16_Å": 4.06, "bonded": "N to 1 Si (×2); Si to 4 Rh and 2 Si"}}, "at_the_top": {"bonds_to_the_slab_Å": {"N5–Si(s)": [1.8], "N11–Rh(s)": [2.28], "Si16–Rh(s)": [2.41, 2.49, 3.01], "Si16–Si(s)": [2.45, 2.69]}, "own_bonds_Å": {"C1–N5": 1.46, "N5–C6": 1.35, "C6–C7": 1.5, "C6–N11": 1.33, "N11–C12": 1.47, "Si16–Cl17": 2.14}, "bader_charge_e": -0.36, "bader_charges_e": {"C1": 0.33, "N5": -1.42, "C6": 1.01, "C7": 0.01, "N11": -1.11, "C12": 0.31, "Si16": 1.0, "Cl17": -0.74}, "work_function_eV": {"clean": 4.84, "with_it": 4.19}, "d_band_centre_of_the_bonded_atoms_when_clean_eV": -2.07, "largest_move_of_a_slab_atom_Å": 0.25, "wavenumbers_cm-1": "55i 18i 64 66 82 92 111 126 172 178 196 222 244 262 269 311 348 400 454 525 565 620 821 962 1003 1029 1079 1092 1113 1134 1170 1343 1366 1375 1407 1414 1431 1438 1439 1452 1458 1489 2908 2917 2948 2972 2982 2996 3001 3030 3067", "structure_Å": "C1 0.00 0.00 2.77; H2 -0.70 -0.25 3.59; H3 0.08 -0.87 2.10; H4 1.00 0.20 3.19; N5 -0.49 1.13 1.99; C6 -0.90 2.27 2.58; C7 -0.66 2.45 4.05; H8 -1.51 2.03 4.62; H9 -0.56 3.50 4.32; H10 0.25 1.92 4.37; N11 -1.52 3.20 1.85; C12 -1.89 4.46 2.49; H13 -2.49 4.31 3.40; H14 -2.49 5.04 1.77; H15 -1.00 5.07 2.73; Si16 -3.75 2.15 1.07; Cl17 -4.00 1.29 3.01; Si(s) -0.57 1.01 0.19; Rh(s) -1.35 3.17 -0.43; Si(s) -3.54 2.89 -1.50; Rh(s) -2.89 0.68 -0.64; Rh(s) -5.51 1.61 -0.60; Si(s) -5.18 3.95 0.21"}}, "notes_on_the_results": {"doubts": ["The minimum just after the top lies 0.31 eV below the products apart, so the way back from there is that much higher."]}, "run_times": ["a search for a fragment's poses with the learned potential PET-MAD (113 atoms): 878 s on 16 vCPUs (AMD EPYC).", "a search for a step's saddles with the learned potential PET-MAD (113 atoms): 1,260 s on 16 vCPUs (Intel Xeon).", "rev-vdW-DF2 search for a saddle and its ends in our DFT code, with the learned potential PET-MAD choosing the steps, 2 runs (113 atoms): 779 to 1,120 s each on 16 vCPUs (AMD EPYC, Intel Xeon).", "rev-vdW-DF2 relaxation of a slab in our DFT code (96 atoms): 34 s on 16 vCPUs (AMD EPYC).", "rev-vdW-DF2 single point on a slab in our DFT code, with a search for lower electronic states, 3 runs (96 to 113 atoms): 30 to 559 s each on 16 vCPUs (AMD EPYC).", "r²SCAN+rVV10 single point on a slab in our DFT code, with a search for lower electronic states, 2 runs (96 to 113 atoms): 138 to 462 s each on 16 vCPUs (AMD EPYC, Intel Xeon).", "optB88-vdW single point on a slab in our DFT code, with a search for lower electronic states, 2 runs (96 to 113 atoms): 26 to 52 s each on 16 vCPUs (AMD EPYC).", "RPBE single point on a slab in our DFT code, with a search for lower electronic states, 2 runs (96 to 113 atoms): 19 to 42 s each on 16 vCPUs (AMD EPYC, Intel Xeon).", "searches for saddles and their ends with a learned potential, and not DFT (113 atoms): 41 s on one shared H100.", "rev-vdW-DF2 force constants of an adsorbate by finite differences in our DFT code, 3 runs (113 atoms): 620 to 1,983 s each on 16 vCPUs (AMD EPYC, Intel Xeon)."]}